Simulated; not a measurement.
{"formula": "Sr2Al2GeO7", "space_group": "P2_1", "property": "Pockels effect", "method": {"name": "r²SCAN perturbation theory for χ⁽²⁾, the Raman tensors, the Born charges and the vibrations at Γ, in a clamped cell at 0 K and at low optical frequency", "program": "The DFT code for χ⁽²⁾, the Raman tensors and the refractive indices for the vibrations, the Born charges and the clamped permittivity for the crystal's structure, with our own scripts for combining those by Veithen, Gonze and Ghosez's formula", "known_error": "In our tests on ten bulk crystals with gaps over 1.5 eV in r²SCAN, a main entry was typically 16% from the measured one and 0.6 to 1.3 times it, but three or four times off against films of AlN and GaN, and other entries were rougher."}, "notes": ["r is in Voigt's notation, with x, y and z along a, b and c. Symmetry gives the entries that aren't listed, and all change sign in the inverted crystal.", "Each largest value is over all polarisations of the light and directions of the field. The field's sense, which isn't given, is the one that makes r positive, and its parts' signs follow that.", "A field E changes the refractive index n by −n³rE/2.", "A direction in square brackets is a lattice vector's.", "The electrons' and the ions' parts are given for the six largest entries only.", "The remaining notes are on the crystal's structure and ground state.", "The gap in r²SCAN is typically 20 to 30% too narrow, by our tests."], "values": {"largest_r_pm_per_V": 0.59, "largest_n3r_pm_per_V": 2.91, "largest_n3r_over_the_permittivity_along_the_field_pm_per_V": 0.37, "of_the_largest_r": {"light_polarised": "along [011]", "field": "at θ = 31° from z and φ = −156° from x", "electrons_part_pm_per_V": 0.15, "ions_part_pm_per_V": 0.44, "clamped_permittivity_along_the_field": 8.08, "vibrations_that_give_most": [{"frequency_cm-1": 360, "part_pm_per_V": 0.1, "kinetic_energy": "68% on O and 25% on Al"}, {"frequency_cm-1": 318, "part_pm_per_V": 0.09, "kinetic_energy": "74% on O and 21% on Al"}]}, "of_the_largest_n3r_over_the_permittivity": {"light_polarised": "along [011]", "field": "at θ = 43° from z and φ = −165° from x", "refractive_index": 1.703, "r_pm_per_V": 0.57, "electrons_part_pm_per_V": 0.15, "ions_part_pm_per_V": 0.42, "clamped_permittivity_along_the_field": 7.69, "vibrations_that_give_most": [{"frequency_cm-1": 360, "part_pm_per_V": 0.09, "kinetic_energy": "68% on O and 25% on Al"}]}, "r_pm_per_V": {"r43": 0.5, "r12": -0.29, "r41": -0.28, "r22": -0.27, "r52": -0.1, "r63": -0.08, "r61": -0.07, "r32": 0.01}, "electrons_parts_pm_per_V": {"r43": 0.11, "r12": -0.06, "r41": -0.11, "r22": -0.16, "r52": -0.11, "r63": -0.11}, "ions_parts_pm_per_V": {"r43": 0.4, "r12": -0.23, "r41": -0.17, "r22": -0.11, "r52": 0.01, "r63": 0.03}, "refractive_indices_for_light_polarised": {"along b": 1.703, "at θ = 3° from z and φ = 0° from x": 1.703, "at θ = 87° from z and φ = 180° from x": 1.705}}, "structure": {"cell": {"a": 5.337, "b": 7.921, "c": 7.93, "beta": 90.72}, "sites": [["Sr", "2a", 0.0058, 0, 0.3988], ["Sr", "2a", 0.0176, 0.3219, 0.0749], ["Al", "2a", 0.4681, 0.5225, 0.8949], ["Al", "2a", 0.4991, 0.6673, 0.25], ["Ge", "2a", 0.4644, 0.8097, 0.6082], ["O", "2a", 0.2101, 0.0236, 0.111], ["O", "2a", 0.2135, 0.3069, 0.3924], ["O", "2a", 0.3114, 0.7452, 0.4184], ["O", "2a", 0.3182, 0.335, 0.8236], ["O", "2a", 0.3187, 0.0051, 0.6519], ["O", "2a", 0.3237, 0.5744, 0.0874], ["O", "2a", 0.3295, 0.6747, 0.7572]], "relaxed_in": "r²SCAN", "starting_structure": "a guess, made by putting other elements into another crystal's structure, and relaxing or resizing it with learned potentials"}, "ground_state": {"method": "r²SCAN", "program": "dft", "energy_above_hull_meV_per_atom": 0, "magnetic_order": "none"}, "notes_on_the_results": {"notes": ["The electrons' response keeps r²SCAN's own gap, which is about 4.4 eV on its k-mesh, though a mesh can miss the band edges. The cell is clamped, as above its acoustic resonances, so the part that a piezoelectric strain adds is left out.", "The product n³r is largest for about the same light and field as r.", "The structure was relaxed with older ones. The vibrations and the Born charges have the older ones too."]}, "run_times": {"this_property": ["r²SCAN DFPT Γ-point phonons, permittivity and Born charges with their ground state (24 atoms, 24 k-points, further k-points of its own for the field's response): 58 s on 16 vCPUs (AMD EPYC).", "r²SCAN DFPT Raman tensors and χ⁽²⁾ with their ground state (24 atoms, 12 k-points, further k-points of its own for the field's response): 2.9 min on 16 vCPUs (Intel Xeon).", "Together these used 62 vCPU-minutes."]}}